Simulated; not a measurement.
{"formula": "AuSnSbTe3", "space_group": "P2_1/m", "property": "effective masses", "method": {"name": "r²SCAN+rVV10 without spin–orbit coupling or phonons, as the bare bands' conductivity masses, averaged over each edge's carriers at 300 K", "program": "The DFT code and BoltzTraP2 26.3.1", "known_error": "In our tests against HSE06 with spin–orbit coupling, r²SCAN's mean masses were 8% off for the electrons of 12 semiconductors and 13% off for the holes of nine, which were mostly too light."}, "notes": ["A carrier's mass is the harmonic mean over directions.", "The distance to the next band is the least at one k-point, among the states within 0.1 eV of the edge.", "Spin–orbit coupling on its heavy atoms can change the masses markedly.", "Coordinates of k are in the reciprocal axes of the conventional cell.", "The remaining notes are on the crystal's structure and ground state.", "Without spin–orbit coupling, a narrow gap in r²SCAN+rVV10 of a compound of Sb, Te, Hg or Tl can be too wide as well as too narrow."], "values": {"electron_mass_mₑ": 0.22, "electron_masses_by_direction_mₑ": {"normal to the bc plane": 0.17, "along b": 0.22, "along c": 0.3}, "electron_density_of_states_mass_mₑ": 0.57, "effective_density_of_conduction_states_at_300_K_per_cm3": 1.1e+19, "conduction_bottom_at": "near k = (0.28, 0.39, 0.42)", "distance_to_the_next_conduction_band_eV": 0.51, "hole_mass_mₑ": 0.19, "hole_masses_by_direction_mₑ": {"along b": 0.08, "at 5° from [101]": 0.4, "at 5° from [10−1]": 2.5}, "hole_density_of_states_mass_mₑ": 0.92, "effective_density_of_valence_states_at_300_K_per_cm3": 2.2e+19, "valence_top_at": "near k = (0.08, 0.05, −0.11)", "distance_to_the_next_valence_band_eV": 0.36}, "structure": {"cell": {"a": 8.457, "b": 4.308, "c": 10.024, "beta": 101.34}, "sites": [["Au", "2e", 0.0767, 0.25, 0.082], ["Sn", "2e", 0.1768, 0.25, 0.804], ["Sb", "2e", 0.6659, 0.25, 0.638], ["Te", "2e", 0.0777, 0.25, 0.3579], ["Te", "2e", 0.5869, 0.25, 0.3426], ["Te", "2e", 0.7152, 0.25, 0.9688]], "relaxed_in": "r²SCAN+rVV10", "starting_structure": "a calculated one from the Alexandria database"}, "ground_state": {"method": "r²SCAN+rVV10", "program": "dft", "energy_above_hull_meV_per_atom": 84, "magnetic_order": "none"}, "run_times": {"this_property": ["r²SCAN+rVV10 single point with band energies, 6 runs (12 atoms, 60 k-points): from 11 s (bands at 48 k-points) to 27 s (bands at 320 k-points) on 16 vCPUs (AMD EPYC), summing to 2.1 min.", "r²SCAN+rVV10 single point with band energies (12 atoms, 60 k-points, bands at 1 k-point): 16 s on 4 vCPUs (AMD EPYC).", "BoltzTraP2, band interpolation and Boltzmann transport (12 atoms, 5 bands, 784 irreducible k-points): 32 s on 4 vCPUs (AMD EPYC).", "Together these used 38 vCPU-minutes."]}}